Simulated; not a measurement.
{"step": "CH3CH(CH3)NCH2* → CH3CH(CH3)NCH* + H*", "face": "NiAl(110)", "about": "Part of a network of reactions for the thermal atomic layer deposition of NiAl on itself. The slab was cut from the crystal at rev-vdW-DF2's lattice (a = 2.881 Å), and is 6.2 Å thick, with its lowest 50% of atoms held and Al and Ni outermost. In rev-vdW-DF2 it had the lowest surface energy of 8 endings of 5 low-index faces that aren't polar, each in its smallest cell, at chemical potentials midway between those of the film's equilibria with its two neighbouring solids. In rev-vdW-DF2's tests of this slab with Cl, CO and an adatom, a finer k-mesh than the energies' moved an energy of adsorption by up to 0.02 eV (1.2%), a wider cell (where the site was the same) by 0.01 eV (1.1%), and more held layers by 0.04 eV (2.9%), where the percentages are of those energies' mean size.", "method": "Plane-wave PAW DFT in our DFT code. rev-vdW-DF2 made the structures and vibrations, from starts that learned potentials proposed, and r²SCAN+rVV10, optB88-vdW and RPBE are single points on those structures. optB88-vdW is close kin to rev-vdW-DF2, so their agreement shows little, and RPBE has no dispersion, so it binds large fragments too weakly. A star marks what is adsorbed. Each fragment is alone in its cell on a clean face, where a film that grows is crowded and rough. Energies are electronic, with no zero-point energy unless they say so. The slab is Al32Ni32, with its lowest 32 atoms held, in a cell of 0.94 nm² by 25 Å, with a dipole correction. Its k-mesh is 2×2 shifted for structures and 3×3 for energies, which are extrapolated from a Gaussian smearing of 0.2 eV. Each energy had a search for lower electronic states. rev-vdW-DF2's also tested for a magnet, and the other methods have spin only where it found one. Wavenumbers are with the slab held still, so by the reduced mass the stretch of a bond to one of its atoms is too low, by up to about half where that atom is much the lighter. Reactants and products are each at their lowest found, and apart, from runs that aren't among those timed here. Free molecules and solids were relaxed in rev-vdW-DF2 too, in cells and meshes of their own, and each method has one cutoff for them and the slab. Atoms count as bonded within 1.22 times the sum of their covalent radii plus 0.1 Å, and hollows of different stacking aren't told apart.", "search": "The learned potential PET-MAD began 18 scans and 40 guesses with the bonds half made, and refined the lowest, which it also tried at 24 other places. Another learned potential climbed from 32 copies of the lowest tops. DFT tried 3 of the lowest paths, and a lower one may exist. Moves between sites and conformers are taken to be faster than the step. One calculator jumped between all these structures, which is the likely cause of any warning on its trajectory's energy.", "known_errors": ["Against 15 barriers of small molecules on Ru, Rh, Ir and NiAl, derived from measurements (three are those of functionals that match molecular beams, one of them RPBE), the mean absolute error was 0.41 eV (46% of the mean size) in rev-vdW-DF2, 0.50 (55%) in r²SCAN+rVV10, 0.35 (39%) in optB88-vdW and 0.16 (18%) in RPBE. On average rev-vdW-DF2 put the 7 from the gas 0.56 eV (77%) too low, the 5 splittings on the surface 0.29 eV (31%) too low and the 3 recombinations 0.28 eV (22%) too high. In rev-vdW-DF2, 29 differences between them of over 0.2 eV (0.87 on average) were 58% off, and 86% had the right sign. So rev-vdW-DF2 missed our pass mark (0.2 eV and 25%, with differences under 50% off and 85% right in sign). RPBE met it. Trends between faces are barely tested. No measured case had a halogen, a precursor or a large ligand, or was on Mo or a silicide.", "A random 162 steps were searched again on PET-MAD alone, about three times as hard and from another seed. In rev-vdW-DF2 its top was over 0.1 eV lower (about 14% of a typical barrier) in 24, and that much higher in 11. Only 10 of the lower ones were converged saddles that lead to the products, and those were at most 0.5 eV lower.", "As a test of the program alone, VASP made r²SCAN+rVV10 single points on the same structures for 1099 steps of smaller fragments without spin. Its barriers differed from our DFT code's by a mean 0.004 eV (0.6% of their mean size), and by at most 0.03."], "outcome": "The top is a saddle that was converged on DFT's forces, with a negative curvature along its mode. DFT relaxations from its two sides gave the structures before and after it. Those could stop at 0.05 eV/Å, so either may be a shelf and no true minimum.", "top_above_the_reactants_eV": {"rev-vdW-DF2": 0.39, "r²SCAN+rVV10": 0.24, "optB88-vdW": 0.52, "RPBE": 0.5, "range": "0.28 eV, 68% of their mean size (0.28 eV without RPBE)"}, "top_above_the_free_molecule_eV": {"rev-vdW-DF2": -0.84, "r²SCAN+rVV10": -1.16, "optB88-vdW": -0.77, "RPBE": 0.5, "range": "1.66 eV, 203% of their mean size (0.39 eV without RPBE)", "signs": "differ, but only by RPBE's"}, "reaction_energy_eV": {"rev-vdW-DF2": -0.15, "r²SCAN+rVV10": -0.37, "optB88-vdW": -0.02, "RPBE": -0.08, "range": "0.35 eV, 226% of their mean size (0.35 eV without RPBE)", "signs": "too near zero to tell"}, "rates": {"about": "By transition-state theory, at kT/h over the highest in free energy of the top and the two sides, with no tunnelling, diffusion or count of equivalent paths. Where two fragments meet, a constant is per site, and is to be multiplied by both coverages. The adsorbate's atoms vibrate harmonically on a rigid slab, with imaginary modes and those under 50 cm⁻¹ raised to that, which understates the entropy of what is loosely bound.", "°C": [200, 300, 400], "forward": {"rev-vdW-DF2_zero_point_change_to_the_top_eV": -0.14, "rev-vdW-DF2_prefactor_over_the_top_at_300_°C_per_s": "5.6e+12", "log10_rate_constant_per_s": {"rev-vdW-DF2": [9.9, 10.5, 10.9], "r²SCAN+rVV10": [11.6, 11.9, 12.0], "optB88-vdW": [8.6, 9.4, 9.9], "RPBE": [8.8, 9.6, 10.1], "range": [3.0, 2.5, 2.1], "range_without_RPBE": [3.0, 2.5, 2.1]}}, "backward": {"rev-vdW-DF2_zero_point_change_to_the_top_eV": 0.01, "rev-vdW-DF2_prefactor_over_the_top_at_300_°C_per_s": "4.4e+12", "log10_rate_constant_per_s": {"rev-vdW-DF2": [6.7, 7.8, 8.5], "r²SCAN+rVV10": [6.1, 7.3, 8.1], "optB88-vdW": [6.7, 7.8, 8.5], "RPBE": [6.4, 7.5, 8.3], "range": [0.6, 0.5, 0.4], "range_without_RPBE": [0.6, 0.5, 0.4]}}, "from_the_gas": {"about": "Of an ideal gas that is trapped at every collision, and then either leaves or takes this step, on 15 sites a nm².", "collisions_per_site_and_s_at_10_Pa": [9600.0, 8700.0, 8000.0], "log10_chance_per_collision": {"rev-vdW-DF2": [0.0, 0.0, 0.0], "r²SCAN+rVV10": [0.0, 0.0, 0.0], "optB88-vdW": [0.0, 0.0, 0.0], "RPBE": [-10.0, -9.1, -8.5], "range": [10.0, 9.1, 8.5], "range_without_RPBE": [0.0, 0.0, 0.0]}}}, "in_rev-vdW-DF2": {"apart": {"CH3CH(CH3)NCH2*": "C to 1 Ni; N to 2 Al", "CH3CH(CH3)NCH*": "C to 1 Al and 2 Ni; N to 1 Al and 1 Ni", "H*": "H to 1 Al and 2 Ni"}, "along_the_path": {"before": {"eV_against_the_top_on_the_structures_mesh": -0.36, "parting_C1–H2_Å": 1.11, "bonded": "C to 1 Al and 1 Ni; N to 1 Al and 1 Ni"}, "top": {"eV_against_the_top_on_the_structures_mesh": 0.0, "parting_C1–H2_Å": 1.61, "bonded": "C to 1 Al and 2 Ni; H to 1 Ni; N to 1 Al and 1 Ni"}, "after": {"eV_against_the_top_on_the_structures_mesh": -0.55, "parting_C1–H2_Å": 2.94, "bonded": "C to 1 Al and 2 Ni; H to 1 Al and 2 Ni; N to 1 Al and 1 Ni"}}, "at_the_top": {"bonds_to_the_slab_Å": {"C1–Ni(s)": [1.99, 2.21], "C1–Al(s)": [2.25], "H2–Ni(s)": [1.5], "N4–Al(s)": [1.94], "N4–Ni(s)": [2.01]}, "own_bonds_Å": {"C1–N4": 1.4, "N4–C5": 1.49, "C5–C7": 1.52, "C5–C11": 1.53}, "bader_charge_e": -1.16, "bader_charges_e": {"C1": -0.18, "N4": -1.3, "C5": 0.32, "C7": 0.01, "C11": 0.02}, "work_function_eV": {"clean": 4.89, "with_it": 4.0}, "d_band_centre_of_the_bonded_atoms_when_clean_eV": -1.53, "largest_move_of_a_slab_atom_Å": 0.28, "wavenumbers_cm-1": "756i 73 85 99 197 221 227 244 292 309 392 474 493 607 636 789 876 905 927 936 1053 1112 1144 1157 1241 1303 1339 1349 1368 1428 1433 1444 1451 1852 2886 2920 2934 2937 2998 3002 3011 3017", "structure_Å": "C1 0.00 0.00 1.29; H2 -1.20 -1.06 1.44; H3 0.53 -0.33 2.20; N4 -0.56 1.28 1.40; C5 -0.59 1.96 2.73; H6 -0.96 2.98 2.51; C7 0.78 2.08 3.39; H8 1.49 2.60 2.72; H9 1.21 1.10 3.64; H10 0.69 2.65 4.32; C11 -1.61 1.26 3.63; H12 -1.29 0.24 3.87; H13 -1.73 1.82 4.57; H14 -2.60 1.21 3.14; Al(s) 1.59 -0.88 -0.05; Ni(s) 0.84 1.57 -0.01; Ni(s) -0.98 -1.10 -0.04; Al(s) -1.86 1.56 0.01"}}, "notes": ["No barrier was sought between the gas and its adsorbed state."], "run_times": ["a search for a fragment's poses with the learned potential PET-MAD (78 atoms): 560 s on 16 vCPUs (AMD EPYC).", "a search for a step's saddles with the learned potential PET-MAD (78 atoms): 976 s on 16 vCPUs (AMD EPYC).", "rev-vdW-DF2 search for a saddle and its ends in our DFT code, with the learned potential PET-MAD choosing the steps (78 atoms): 515 s on 16 vCPUs (AMD EPYC).", "rev-vdW-DF2 relaxation of a slab in our DFT code (64 atoms): 23 s on 16 vCPUs (AMD EPYC).", "rev-vdW-DF2 single point on a slab in our DFT code, with a search for lower electronic states, 3 runs (64 to 78 atoms): 12 to 289 s each on 16 vCPUs (AMD EPYC).", "r²SCAN+rVV10 single point on a slab in our DFT code, with a search for lower electronic states, 2 runs (64 to 78 atoms): 68 to 133 s each on 16 vCPUs (AMD EPYC).", "optB88-vdW single point on a slab in our DFT code, with a search for lower electronic states, 2 runs (64 to 78 atoms): 25 to 50 s each on 16 vCPUs (AMD EPYC).", "RPBE single point on a slab in our DFT code, with a search for lower electronic states, 2 runs (64 to 78 atoms): 17 to 37 s each on 16 vCPUs (AMD EPYC).", "searches for saddles and their ends with a learned potential, and not DFT (78 atoms): 22 s on one shared H100.", "rev-vdW-DF2 force constants of an adsorbate by finite differences in our DFT code, 3 runs (78 atoms): 252 to 540 s each on 16 vCPUs (AMD EPYC)."]}